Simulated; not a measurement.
{"step": "CCHCO* → CHC* + CO*", "face": "Ru(10-15)", "about": "Part of a network of reactions for the thermal atomic layer deposition of Ru on itself. The slab was cut from the crystal at rev-vdW-DF2's lattice (a = 2.711, c = 4.276 Å), and is 7.2 Å thick, with its lowest 50% of atoms held. It has narrow (0001) terraces, between steps of both close-packed sorts. In rev-vdW-DF2's tests of this slab with Cl, CO and an adatom, a finer k-mesh than the energies' moved an energy of adsorption by up to 0.01 eV (0.6%), a wider cell (where the site was the same) by 0.01 eV (0.6%), and more held layers by 0.13 eV (7.0%), where the percentages are of those energies' mean size.", "method": "Plane-wave PAW DFT in our DFT code. rev-vdW-DF2 made the structures and vibrations, from starts that learned potentials proposed, and r²SCAN+rVV10, optB88-vdW and RPBE are single points on those structures. optB88-vdW is close kin to rev-vdW-DF2, so their agreement shows little, and RPBE has no dispersion, so it binds large fragments too weakly. A star marks what is adsorbed. Each fragment is alone in its cell on a clean face, where a film that grows is crowded and rough. Energies are electronic, with no zero-point energy unless they say so. The slab is Ru80, with its lowest 40 atoms held, in a cell of 1.35 nm² by 22.5 Å, with a dipole correction. Its k-mesh is 2×2 shifted for structures and 3×3 for energies, which are extrapolated from a Gaussian smearing of 0.2 eV. Each energy had a search for lower electronic states. rev-vdW-DF2's also tested for a magnet, and the other methods have spin only where it found one. Wavenumbers are with the slab held still, so by the reduced mass the stretch of a bond to one of its atoms is too low, by up to about half where that atom is much the lighter. Reactants and products are each at their lowest found, and apart, from runs that aren't among those timed here. Atoms count as bonded within 1.22 times the sum of their covalent radii plus 0.1 Å, and hollows of different stacking aren't told apart.", "search": "The learned potential PET-MAD began 18 scans and 40 guesses with the bonds half made, and refined the lowest, which it also tried at 24 other places. Another learned potential climbed from 32 copies of the lowest tops. DFT tried 2 of the lowest paths, and a lower one may exist. Moves between sites and conformers are taken to be faster than the step. One calculator jumped between all these structures, which is the likely cause of any warning on its trajectory's energy.", "known_errors": ["Against 15 barriers of small molecules on Ru, Rh, Ir and NiAl, derived from measurements (three are those of functionals that match molecular beams, one of them RPBE), the mean absolute error was 0.41 eV (46% of the mean size) in rev-vdW-DF2, 0.50 (55%) in r²SCAN+rVV10, 0.35 (39%) in optB88-vdW and 0.16 (18%) in RPBE. On average rev-vdW-DF2 put the 7 from the gas 0.56 eV (77%) too low, the 5 splittings on the surface 0.29 eV (31%) too low and the 3 recombinations 0.28 eV (22%) too high. In rev-vdW-DF2, 29 differences between them of over 0.2 eV (0.87 on average) were 58% off, and 86% had the right sign. So rev-vdW-DF2 missed our pass mark (0.2 eV and 25%, with differences under 50% off and 85% right in sign). RPBE met it. Trends between faces are barely tested. No measured case had a halogen, a precursor or a large ligand, or was on Mo or a silicide.", "A random 162 steps were searched again on PET-MAD alone, about three times as hard and from another seed. In rev-vdW-DF2 its top was over 0.1 eV lower (about 14% of a typical barrier) in 24, and that much higher in 11. Only 10 of the lower ones were converged saddles that lead to the products, and those were at most 0.5 eV lower.", "As a test of the program alone, VASP made r²SCAN+rVV10 single points on the same structures for 1099 steps of smaller fragments without spin. Its barriers differed from our DFT code's by a mean 0.004 eV (0.6% of their mean size), and by at most 0.03."], "outcome": "The top is a saddle that was converged on DFT's forces, with a negative curvature along its mode. DFT relaxations from its two sides gave the structures before and after it. Those could stop at 0.05 eV/Å, so either may be a shelf and no true minimum.", "top_above_the_reactants_eV": {"rev-vdW-DF2": 0.21, "r²SCAN+rVV10": 0.26, "optB88-vdW": 0.23, "RPBE": 0.0, "range": "0.26 eV, 149% of their mean size (0.05 eV without RPBE)"}, "reaction_energy_eV": {"rev-vdW-DF2": -1.08, "r²SCAN+rVV10": -1.16, "optB88-vdW": -1.02, "RPBE": -1.03, "range": "0.14 eV, 13% of their mean size (0.14 eV without RPBE)", "signs": "agree"}, "rates": {"about": "By transition-state theory, at kT/h over the highest in free energy of the top and the two sides, with no tunnelling, diffusion or count of equivalent paths. Where two fragments meet, a constant is per site, and is to be multiplied by both coverages. The adsorbate's atoms vibrate harmonically on a rigid slab, with imaginary modes and those under 50 cm⁻¹ raised to that, which understates the entropy of what is loosely bound.", "°C": [200, 300, 400], "forward": {"rev-vdW-DF2_zero_point_change_to_the_top_eV": -0.06, "rev-vdW-DF2_prefactor_over_the_top_at_300_°C_per_s": "3.3e+13", "log10_rate_constant_per_s": {"rev-vdW-DF2": [11.9, 12.2, 12.5], "r²SCAN+rVV10": [11.3, 11.7, 12.1], "optB88-vdW": [11.7, 12.1, 12.3], "RPBE": [13.0, 13.1, 13.1], "range": [1.7, 1.4, 1.0], "range_without_RPBE": [0.6, 0.5, 0.4]}}, "backward": {"rev-vdW-DF2_zero_point_change_to_the_top_eV": 0.03, "rev-vdW-DF2_prefactor_over_the_top_at_300_°C_per_s": "1.6e+13", "log10_rate_constant_per_s": {"rev-vdW-DF2": [-0.9, 1.6, 3.3], "r²SCAN+rVV10": [-2.3, 0.4, 2.3], "optB88-vdW": [-0.5, 1.9, 3.6], "RPBE": [0.8, 2.9, 4.3], "range": [3.1, 2.5, 2.0], "range_without_RPBE": [1.8, 1.5, 1.3]}}}, "in_rev-vdW-DF2": {"apart": {"CCHCO*": "C to 3 Ru; C to 1 Ru; C to 2 Ru; O to 2 Ru", "CHC*": "C to 3 Ru; C to 2 Ru", "CO*": "C to 3 Ru; O to 2 Ru"}, "along_the_path": {"before": {"eV_against_the_top_on_the_structures_mesh": -0.21, "parting_C2–C4_Å": 1.46, "bonded": "C to 3 Ru; C to 1 Ru; C to 2 Ru"}, "top": {"eV_against_the_top_on_the_structures_mesh": 0.0, "parting_C2–C4_Å": 1.77, "bonded": "C to 3 Ru; C to 2 Ru (×2)"}, "after": {"eV_against_the_top_on_the_structures_mesh": -0.81, "parting_C2–C4_Å": 3.22, "bonded": "C to 3 Ru (×2); C to 2 Ru"}}, "at_the_top": {"bonds_to_the_slab_Å": {"C1–Ru(s)": [1.98, 2.01, 2.09], "C2–Ru(s)": [2.19, 2.31], "C4–Ru(s)": [2.06, 2.2]}, "own_bonds_Å": {"C1–C2": 1.42, "C2–H3": 1.1, "C2–C4": 1.77, "C4–O5": 1.2}, "bader_charge_e": -0.96, "bader_charges_e": {"C1": -0.48, "C2": -0.24, "H3": 0.08, "C4": 0.72, "O5": -1.05}, "work_function_eV": {"clean": 4.87, "with_it": 5.18}, "d_band_centre_of_the_bonded_atoms_when_clean_eV": -1.45, "largest_move_of_a_slab_atom_Å": 0.13, "wavenumbers_cm-1": "375i 98 142 234 324 354 412 480 508 572 851 1070 1180 1682 3014", "structure_Å": "C1 0.00 0.00 -0.03; C2 0.89 -0.78 0.75; H3 0.54 -1.44 1.55; C4 2.12 0.30 1.43; O5 2.18 0.33 2.63; Ru(s) 0.32 1.39 -1.44; Ru(s) 0.59 -1.41 -1.46; Ru(s) -1.87 -0.26 -0.65; Ru(s) 2.90 -1.08 -0.09; Ru(s) 2.65 1.56 -0.10"}}, "run_times": ["a search for a fragment's poses with the learned potential PET-MAD (85 atoms): 478 s on 16 vCPUs (Intel Xeon).", "a search for a step's saddles with the learned potential PET-MAD (85 atoms): 576 s on 16 vCPUs (AMD EPYC).", "rev-vdW-DF2 search for a saddle and its ends in our DFT code, with the learned potential PET-MAD choosing the steps (85 atoms): 2,714 s on 16 vCPUs (Intel Xeon).", "rev-vdW-DF2 relaxation of a slab in our DFT code (80 atoms): 45 s on 16 vCPUs (AMD EPYC).", "rev-vdW-DF2 single point on a slab in our DFT code, with a search for lower electronic states, 3 runs (80 to 85 atoms): 29 to 801 s each on 16 vCPUs (AMD EPYC, Intel Xeon).", "r²SCAN+rVV10 single point on a slab in our DFT code, with a search for lower electronic states, 2 runs (80 to 85 atoms): 156 to 632 s each on 16 vCPUs (AMD EPYC, Intel Xeon).", "optB88-vdW single point on a slab in our DFT code, with a search for lower electronic states, 2 runs (80 to 85 atoms): 54 to 58 s each on 16 vCPUs (AMD EPYC).", "RPBE single point on a slab in our DFT code, with a search for lower electronic states, 2 runs (80 to 85 atoms): 37 to 102 s each on 16 vCPUs (AMD EPYC, Intel Xeon).", "searches for saddles and their ends with a learned potential, and not DFT (85 atoms): 28 s on one shared H100.", "rev-vdW-DF2 force constants of an adsorbate by finite differences in our DFT code (85 atoms): 1,012 s on 16 vCPUs (Intel Xeon)."]}